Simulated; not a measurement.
{"formula": "Ni5Pt6Al", "space_group": "C2/m", "property": "Bader charges", "method": {"name": "r²SCAN, with Bader's analysis of the density", "program": "our DFT code", "known_error": "In our tests on over 100 crystals, our DFT code's and VASP's mean charges of an element differed by 0.01 e in the median, and by about 0.3 e at most, in perchlorates, where our DFT code's match a calculation with all the electrons."}, "notes": ["Sites are numbered by element in the order of the structure's list, and are given only where an element's atoms differ by 0.05 e or more.", "A Bader charge is not an oxidation state: in a salt it's usually smaller, and in an alloy it also counts how the atoms share the space.", "Our own script averages the atoms' charges, and gives any maximum of the density on a bond between two like atoms of a non-metal or metalloid to those atoms.", "Electrons between the atoms, as in an electride, count as an atom's unless the density has a maximum there.", "The values leave out spin–orbit coupling.", "The remaining notes are on the crystal's structure and ground state.", "r²SCAN can give a metal moments that are too large, or that the real one lacks, and can choose the wrong order."], "values": {"mean_charges_e": {"Ni": 0.4, "Pt": -0.7, "Al": 2.2}, "charges_of_unlike_sites_e": {"Pt1": -0.8, "Pt2": -0.65}, "mean_basin_volumes_Å3": {"Ni": 10.0, "Pt": 17.4, "Al": 4.7}}, "structure": {"cell": {"a": 13.027, "b": 5.47, "c": 4.488, "beta": 94.59}, "sites": [["Ni", "2a", 0, 0, 0], ["Ni", "4i", 0.167, 0, 0.6637], ["Ni", "4i", 0.3329, 0, 0.3385], ["Pt", "4h", 0, 0.2499, 0.5], ["Pt", "8j", 0.1661, 0.2492, 0.1626], ["Al", "2b", 0, 0.5, 0]], "relaxed_in": "r²SCAN", "starting_structure": "a calculated one from the Alexandria database"}, "ground_state": {"method": "r²SCAN", "program": "our DFT code", "energy_above_hull_meV_per_atom": 5, "magnetic_order": "ferromagnetic"}, "run_times": {"this_property": ["Our DFT code, r²SCAN single point with Bader charges (12 atoms, 540 k-points, spin-polarised): 99 s on 16 vCPUs (AMD EPYC)."]}}